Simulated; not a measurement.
{"fragment": "CH", "formula": "CH", "covered_by": "Si*, 16 in the cell, or 15.9 a nm²", "face": "Rh(111)", "about": "Part of a network of reactions for the thermal atomic layer deposition of Rh on itself. The slab was cut from the crystal at rev-vdW-DF2's lattice (a = 3.811 Å), and is 6.6 Å thick, with its lowest 50% of atoms held. In rev-vdW-DF2's tests of this slab with Cl, CO and an adatom, a finer k-mesh than the energies' moved an energy of adsorption by up to 0.01 eV (0.6%), a wider cell (where the site was the same) by 0.04 eV (2.1%), and more held layers by 0.06 eV (3.0%), where the percentages are of those energies' mean size. The clean slab has no moment in rev-vdW-DF2, but r²SCAN+rVV10 has a magnetic state that is 3 meV an atom lower, which isn't used.", "method": "Plane-wave PAW DFT in our DFT code. rev-vdW-DF2 made the structures and vibrations, from starts that learned potentials proposed, and r²SCAN+rVV10, optB88-vdW and RPBE are single points on those structures. optB88-vdW is close kin to rev-vdW-DF2, so their agreement shows little. RPBE has no dispersion, so it binds large fragments too weakly, to the slab and to each other. A star marks what is adsorbed. Energies are electronic, with no zero-point energy unless they say so. PET-MAD ran with D3 dispersion. The slab is Rh64, with its lowest 32 atoms held, in a cell of 1.01 nm² by 25 Å, with a dipole correction. Its k-mesh is 2×2 shifted for structures and 3×3 shifted for energies, which are extrapolated from a Gaussian smearing of 0.2 eV. Each energy had a search for lower electronic states. rev-vdW-DF2's also tested for a magnet, and the other methods have spin only where it found one. In a bond or a structure the slab's atoms are marked (s) and the layer's (l), and z is from the slab's highest atom under the layer alone. Atoms count as bonded within 1.22 times the sum of their covalent radii plus 0.1 Å, and hollows of different stacking aren't told apart. Wavenumbers are with the slab held still, so by the reduced mass the stretch of a bond to one of its atoms is too low, by up to about half where that atom is much the lighter. The layer is held still too, so the stretch of a heavy atom's bond to one of its light atoms can be several times too low. The layer serves as the surface. Its atoms stay near their places in the lowest arrangement found in which all touch the slab, and none of the slab's moves by over about 1.8 Å. Each energy is taken against that layer alone. Whatever the equation names is added to the whole layer. Whether such a layer would form, or last at a process's temperature, isn't tested here.", "the_layer_alone_in_rev-vdW-DF2": {"copies_by_their_bonds": {"Si to 3 Rh": 16}, "contacts_of_bonding_length_between_copies": {"Si–Si": 48}}, "known_errors": ["Against 9 binding energies of H, O and small molecules on Ru, Rh and Ir, derived from measurements, the mean absolute error was 0.33 eV (29% of the mean size) in rev-vdW-DF2, 0.49 (43%) in r²SCAN+rVV10, 0.33 (29%) in optB88-vdW and 0.29 (25%) in RPBE. In rev-vdW-DF2, all of them were too strong. RPBE's error is mostly that of NH₃ and two alkanes, which it binds too weakly or not at all. In rev-vdW-DF2, 7 differences between them of over 0.2 eV (0.61 on average) were 25% off, and 100% had the right sign. So rev-vdW-DF2 missed our pass mark (0.2 eV and 25%, with differences under 50% off and 85% right in sign). Trends between faces are barely tested. No measured case had a halogen, a precursor or a large ligand, or was on Mo or a compound.", "That check is of clean faces. Among spectators only two values were checked, water's binding among O on Ru and CO's barrier to burning among O on Rh (with 0.44 of a layer, against the measured 0.5), and the mean absolute error was 0.18 eV (20% of the mean size) in rev-vdW-DF2, 0.33 (37%) in r²SCAN+rVV10, 0.18 (21%) in optB88-vdW and 0.27 (30%) in RPBE. These are too few for a pass.", "A lower arrangement may exist. A fragment that is no step's reactant has seldom had such a start.", "Of 161 random states and tops on covered faces, a search twice as long from another seed found one lower by over 0.1 eV for 29 (18%), by 1.12 eV at most, and only a higher one for 25. It found one for 1 of the 2 that had none.", "In 14 random cases with no spin in the narrower cells, VASP's r²SCAN+rVV10 gave the saddles' heights over their two ends within 0.008 eV of this program's on average (1.0% of their mean size), and 0.04 eV at worst."], "search": "The learned potential PET-MAD relaxed 32 starts, and then 16 changes to the lowest. Another learned potential relaxed the lowest again, with more starts. DFT relaxed 2 of the proposed structures.", "reaction": "CH4(g) → CH* + 1.5 H2(g)", "its_energy_eV": {"covered": {"rev-vdW-DF2": 1.02, "r²SCAN+rVV10": 0.93, "optB88-vdW": 1.03, "RPBE": 1.31, "range": "0.38 eV, 35% of their mean size (0.10 eV without RPBE)", "signs": "agree"}, "clean": {"rev-vdW-DF2": 0.59, "r²SCAN+rVV10": 0.6, "optB88-vdW": 0.66, "RPBE": 1.02}}, "rise_from_the_clean_face_eV": {"rev-vdW-DF2": 0.43, "r²SCAN+rVV10": 0.33, "optB88-vdW": 0.38, "RPBE": 0.29, "range": "0.14 eV, 39% of their mean size (0.10 eV without RPBE)", "signs": "agree"}, "in_rev-vdW-DF2": {"bonded": "C to 3 Si", "bonded_on_the_clean_face": "C to 3 Rh", "bonds_to_the_slab_Å": {"C1–Si(l)": [1.92, 1.92, 1.92]}, "own_bonds_Å": {"C1–H2": 1.1}, "bader_charge_e": -1.77, "bader_charges_e": {"C1": -1.84, "H2": 0.08}, "work_function_eV": {"the_layer_alone": 5.14, "with_it": 4.88}, "wavenumbers_cm-1": "455 458 606 828 830 3041", "structure_Å": "C1 0.00 0.00 3.00; H2 0.00 0.00 4.09; Si(l) 1.38 -0.80 1.92; Si(l) 0.01 1.58 1.91; Si(l) -1.37 -0.80 1.91"}, "run_times": ["a search for a fragment's layers with the learned potential PET-MAD (84 atoms): 1,274 s on 16 vCPUs (AMD EPYC).", "anneals by molecular dynamics, and relaxations with a learned potential, and not DFT (80 atoms): 94 s on one shared H100.", "relaxations with a learned potential, and not DFT, 2 runs (80 to 82 atoms): 3 to 4 s each on one shared H100.", "rev-vdW-DF2 relaxation of a slab in our DFT code, 6 runs (80 to 82 atoms): 31 to 218 s each on 16 vCPUs (AMD EPYC, Intel Xeon).", "rev-vdW-DF2 single point on a slab in our DFT code, with a search for lower electronic states, 4 runs (80 to 82 atoms): 25 to 755 s each on 16 vCPUs (AMD EPYC, Intel Xeon).", "a search for a fragment's poses with the learned potential PET-MAD (82 atoms): 102 s on 16 vCPUs (AMD EPYC).", "r²SCAN+rVV10 single point on a slab in our DFT code, with a search for lower electronic states, 2 runs (80 to 82 atoms): 162 to 673 s each on 16 vCPUs (AMD EPYC, Intel Xeon).", "optB88-vdW single point on a slab in our DFT code, with a search for lower electronic states, 2 runs (80 to 82 atoms): 65 to 74 s each on 16 vCPUs (AMD EPYC, Intel Xeon).", "RPBE single point on a slab in our DFT code, with a search for lower electronic states, 2 runs (80 to 82 atoms): 55 to 62 s each on 16 vCPUs (AMD EPYC, Intel Xeon).", "rev-vdW-DF2 force constants of an adsorbate by finite differences in our DFT code (82 atoms): 179 s on 16 vCPUs (AMD EPYC)."]}